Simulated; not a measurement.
{"formula": "CaY3Ru2", "space_group": "P4/mmm", "property": "Bader charges", "method": {"name": "r²SCAN, with Bader's analysis of the density", "program": "our DFT code", "known_error": "In our tests on over 100 crystals, our DFT code's and VASP's mean charges of an element differed by 0.01 e in the median, and by about 0.3 e at most, in perchlorates, where our DFT code's match a calculation with all the electrons."}, "notes": ["Sites are numbered by element in the order of the structure's list, and are given only where an element's atoms differ by 0.05 e or more.", "A Bader charge is not an oxidation state: in a salt it's usually smaller, and in an alloy it also counts how the atoms share the space.", "Our own script averages the atoms' charges, and gives any maximum of the density on a bond between two like atoms of a non-metal or metalloid to those atoms.", "Electrons between the atoms, as in an electride, count as an atom's unless the density has a maximum there."], "values": {"mean_charges_e": {"Ca": 0.92, "Y": 1.18, "Ru": -1.99}, "charges_of_unlike_sites_e": {"Y1": 1.54, "Y2": 1.0}, "mean_basin_volumes_Å3": {"Ca": 22.2, "Y": 21.0, "Ru": 30.0}, "electrons_outside_the_atoms_per_formula_unit": 0.48}, "structure": {"cell": {"a": 3.44, "c": 12.872}, "sites": [["Ca", "1a", 0, 0, 0], ["Y", "1d", 0.5, 0.5, 0.5], ["Y", "2h", 0.5, 0.5, 0.243], ["Ru", "2g", 0, 0, 0.3627]], "relaxed_in": "r²SCAN", "starting_structure": "a calculated one from the Alexandria database"}, "ground_state": {"method": "r²SCAN", "program": "our DFT code", "energy_above_hull_meV_per_atom": 25, "magnetic_order": "none"}, "notes_on_the_results": {"notes": ["The density has maxima away from the nuclei, whose 0.48 electrons per formula unit belong to no atom.", "The basins leave out 5% of the cell, where the density is under 0.001 electrons per bohr³ or belongs to no atom."]}, "run_times": {"this_property": ["Our DFT code, r²SCAN single point with Bader charges (6 atoms, 588 k-points): 16 s on 4 vCPUs (AMD EPYC)."]}}